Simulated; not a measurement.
{"formula": "ZrFe2Al5", "space_group": "Cmme", "property": "relaxed structure and formation energy", "method": {"name": "r²SCAN", "program": "dft", "known_error": "On magnetic metals in our tests, it missed measured formation enthalpies by 0.08 eV per atom and volumes by 2% on average. Its competing phases and elements may have used any of our builds. Put on one zero, their energies agreed within 0.13 meV per atom in nine of ten, but about one magnetic run in fifty ended in another state."}, "notes": ["A learned potential took the relaxation's first steps, and DFT finished it. No distortion of lower symmetry was looked for, except any that an order of spins or orbitals brings, so the crystal may be unstable against one.", "The hull is built from a list of measured and predicted phases of these elements, in the same method. Most of those were relaxed by a learned potential and then loosely by DFT, which in a few left the potential's cell as it was.", "In our tests the cohesive energies of 22 transition metals missed by 0.4 eV per atom on average, and a compound carries its elements' errors in proportion.", "The states at the Fermi level are averaged over about 0.1 eV.", "A label such as Al1 counts that element's sites, in the structure's order.", "The formation energy is relative to ω-Zr (lower in r²SCAN than its usual form), ferromagnetic bcc Fe and fcc Al.", "r²SCAN puts the magnetic metals Cr, Fe and Co too low in energy beside many of their compounds, so one that has been made can seem unstable, most of all where that element is among its competing phases. In our tests, the formation energies of CoSb, Co₂P, Zr₂Co, HfCo₂, FeGe, FeSi and Cr₃Si lay about 0.1 to 0.2 eV per atom above measured ones, but those of Pt's alloys with Cr or Fe (CrPt₃, FePt, FePt₃ and Fe₃Pt) lay about as far below.", "r²SCAN can give a metal moments that are too large, or that the real one lacks, and can choose the wrong order."], "caution": "Some of these results are doubtful; see the notes after them.", "structure": {"cell": {"a": 5.579, "b": 15.22, "c": 5.618}, "sites": [["Zr", "4g", 0, 0.25, 0.2453], ["Fe", "8m", 0, 0.0073, 0.2707], ["Al", "4g", 0, 0.25, 0.7487], ["Al", "8j", 0.25, 0.1031, 0], ["Al", "8k", 0.25, 0.1125, 0.5]], "relaxed_in": "r²SCAN", "before_relaxation": {"source": "a calculated one from the Alexandria database", "space_group": "I4/mmm", "cell": {"a": 4.033, "c": 14.521}, "sites": [["Zr", "2a", 0, 0, 0], ["Fe", "4e", 0, 0, 0.24], ["Al", "2b", 0, 0, 0.5], ["Al", "8g", 0, 0.5, 0.1518]]}}, "values": {"formation_energy_eV_per_atom": -0.355, "energy_above_hull_meV_per_atom": 67, "cohesive_energy_eV_per_atom": 4.48, "band_gap_eV": 0.0, "states_at_fermi_level_per_eV_per_atom": 0.5, "unenhanced_sommerfeld_coefficient_mJ_per_K2_per_mol_of_atoms": 1.17, "density_g_per_cm3": 4.7, "volume_Å3_per_atom": 14.91, "magnetic_order": "antiferromagnetic", "kind_of_order_is_decided_in_this_method": false, "net_moment_μB_per_formula_unit": 0.0, "dimensions_of_bonding": 3, "is_polar": false, "nearest_neighbours_Å": {"Fe–Al": 2.48, "Zr–Al": 2.79}, "neighbours": {"Zr": "12 Al at 2.79 to 2.97 Å [cuboctahedron]", "Fe": "8 Al at 2.48 to 2.66 Å and 3 Fe (1 at 2.59 and 2 at 2.80 Å)", "Al1": "4 Zr (3 at 2.79 and 1 at 2.83 Å) and 8 Al (4 at 2.88 and 4 at 2.99 Å) [cuboctahedron]", "Al2": "4 Fe (2 at 2.53 and 2 at 2.66 Å), 6 Al (2 at 2.79, 2 at 2.81 and 2 at 2.99 Å) and 2 Zr at 2.97 Å", "Al3": "4 Fe (2 at 2.48 and 2 at 2.63 Å), 6 Al (2 at 2.79, 2 at 2.81 and 2 at 2.88 Å) and 2 Zr at 2.89 Å [cuboctahedron]"}, "shortest_distances_of_other_pairs_Å": {"Zr–Fe": 3.7, "Zr–Zr": 3.92}, "lowest_mixture_of_other_formulas": [{"formula": "ZrFe4Al8", "space_group": "I4/mmm", "share_of_atoms": 0.812, "formation_energy_eV_per_atom": -0.379, "structure_is_from": "the Materials Project"}, {"formula": "ZrAl2", "space_group": "P6_3/mmc", "share_of_atoms": 0.188, "formation_energy_eV_per_atom": -0.607, "structure_is_from": "the Materials Project"}], "energy_above_that_mixture_meV_per_atom": 67}, "notes_on_the_results": {"notes": ["The crystal's relaxation began in space group I4/mmm with 8 atoms in the primitive cell, and didn't keep that symmetry.", "No other structure of this formula was found to lie lower.", "The magnetic order is undecided, since the lowest states are too close to rank with confidence.", "Against the structure on which the magnetic orders were first compared, the lowest one's relaxation shifts atoms by up to 0.12 Å."]}, "run_times": {"relaxation_and_ground_state": ["The learned potential PET-OMat, first guess at the structure, which DFT may not use (8 atoms): 7 s on 4 vCPUs (Intel Xeon).", "r²SCAN single point, 11 runs: from 6 s (8 atoms, 243 k-points, light settings) to 20 s (16 atoms, 196 k-points, spin-polarised, light settings) on 4 vCPUs (AMD EPYC), summing to 2.2 min.", "r²SCAN single point, 12 runs (spin-polarised): from 8 s (16 atoms, 200 k-points, light settings) to 51 s (32 atoms, 288 k-points) on 16 vCPUs (AMD EPYC), summing to 4.7 min.", "r²SCAN relaxation, 6 runs (spin-polarised): from 7 s (8 atoms, 400 k-points, 2 steps) to 50 s (32 atoms, 96 k-points, 8 steps) on 16 vCPUs (AMD EPYC), summing to 2.5 min.", "r²SCAN relaxation, 2 runs (8 atoms, 400 k-points): 12 s (2 steps) and 17 s (7 steps) on 4 vCPUs (AMD EPYC).", "r²SCAN single point with band energies (32 atoms, 288 k-points, bands at 99 k-points, spin-polarised): 77 s on 16 vCPUs (AMD EPYC).", "Together these used 2.4 vCPU-hours."]}}